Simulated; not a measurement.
{"formula": "C2H6O6Zn", "space_group": "P2_1/c", "property": "electric field gradients and quadrupole couplings", "method": {"name": "r²SCAN+rVV10", "program": "dft", "known_error": "In our tests on 74 crystals, 83 quadrupole couplings of various elements lay typically 10% from the measured ones, and within 25% four times in five, though small ones can be far off."}, "notes": ["The gradients are for atoms at rest. Vzz is the tensor's principal value of largest size. A coupling is the size of eQVzz/h, for the isotope's tabulated quadrupole moment Q (Stone, IAEA, INDC(NDS)-0833, 2021). A site's number counts its element's sites in the structure's order.", "Our tests had no ²H. Where water or a CH₃, NH₃ or NH₄ group turns, a measured coupling is an average, and can be far smaller.", "The remaining notes are on the crystal's structure and ground state.", "The gap in r²SCAN+rVV10 is typically 20 to 30% too narrow, by our tests."], "caution": "Some of these results are doubtful; see the notes after them.", "values": {"sites": {"Zn1": {"Vzz_1e21_V_per_m2": 4.05, "asymmetry": 0.47, "Vzz_axis": "towards a neighbouring O", "isotope": "67Zn", "quadrupole_coupling_size_MHz": 11.9, "highest_NQR_line_MHz": 3.44}, "Zn2": {"Vzz_1e21_V_per_m2": -1.74, "asymmetry": 0.54, "Vzz_axis": "towards a neighbouring O", "isotope": "67Zn", "quadrupole_coupling_size_MHz": 5.14, "highest_NQR_line_MHz": 1.47}, "H1": {"Vzz_1e21_V_per_m2": 3.12, "asymmetry": 0.14, "isotope": "2H", "quadrupole_coupling_size_MHz": 0.216, "highest_NQR_line_MHz": 0.17}, "H2": {"Vzz_1e21_V_per_m2": 3.43, "asymmetry": 0.14, "isotope": "2H", "quadrupole_coupling_size_MHz": 0.237, "highest_NQR_line_MHz": 0.186}, "H3": {"Vzz_1e21_V_per_m2": 2.46, "asymmetry": 0.06, "isotope": "2H", "quadrupole_coupling_size_MHz": 0.17, "highest_NQR_line_MHz": 0.13}, "H4": {"Vzz_1e21_V_per_m2": 3.09, "asymmetry": 0.1, "isotope": "2H", "quadrupole_coupling_size_MHz": 0.213, "highest_NQR_line_MHz": 0.165}, "H5": {"Vzz_1e21_V_per_m2": 3.3, "asymmetry": 0.1, "isotope": "2H", "quadrupole_coupling_size_MHz": 0.228, "highest_NQR_line_MHz": 0.177}, "H6": {"Vzz_1e21_V_per_m2": 2.56, "asymmetry": 0.04, "isotope": "2H", "quadrupole_coupling_size_MHz": 0.177, "highest_NQR_line_MHz": 0.135}, "C1": {"Vzz_1e21_V_per_m2": 4.43, "asymmetry": 0.6}, "C2": {"Vzz_1e21_V_per_m2": 4.38, "asymmetry": 0.53}, "O1": {"Vzz_1e21_V_per_m2": -11.2, "asymmetry": 0.67, "isotope": "17O", "quadrupole_coupling_size_MHz": 6.96, "highest_NQR_line_MHz": 1.95}, "O2": {"Vzz_1e21_V_per_m2": -13.9, "asymmetry": 0.6, "isotope": "17O", "quadrupole_coupling_size_MHz": 8.61, "highest_NQR_line_MHz": 2.43}, "O3": {"Vzz_1e21_V_per_m2": -11.4, "asymmetry": 0.88, "isotope": "17O", "quadrupole_coupling_size_MHz": 7.03, "highest_NQR_line_MHz": 1.9}, "O4": {"Vzz_1e21_V_per_m2": -10.6, "asymmetry": 0.81, "isotope": "17O", "quadrupole_coupling_size_MHz": 6.59, "highest_NQR_line_MHz": 1.8}, "O5": {"Vzz_1e21_V_per_m2": -10.9, "asymmetry": 0.68, "isotope": "17O", "quadrupole_coupling_size_MHz": 6.73, "highest_NQR_line_MHz": 1.88}, "O6": {"Vzz_1e21_V_per_m2": -11.2, "asymmetry": 0.7, "isotope": "17O", "quadrupole_coupling_size_MHz": 6.96, "highest_NQR_line_MHz": 1.94}}}, "structure": {"cell": {"a": 8.564, "b": 6.955, "c": 9.286, "beta": 98.19}, "sites": [["Zn", "2a", 0, 0, 0], ["Zn", "2d", 0.5, 0, 0.5], ["H", "4e", 0.0356, 0.1543, 0.2719], ["H", "4e", 0.2044, 0.1027, 0.2316], ["H", "4e", 0.172, 0.0408, 0.6197], ["H", "4e", 0.2589, 0.6181, 0.4469], ["H", "4e", 0.2884, 0.1026, 0.9809], ["H", "4e", 0.4061, 0.7394, 0.7426], ["C", "4e", 0.1717, 0.6026, 0.07], ["C", "4e", 0.4771, 0.2043, 0.2135], ["O", "4e", 0.0615, 0.7152, 0.0886], ["O", "4e", 0.0949, 0.1296, 0.1901], ["O", "4e", 0.2173, 0.0122, 0.9225], ["O", "4e", 0.2827, 0.645, -0.0011], ["O", "4e", 0.4088, 0.406, 0.7914], ["O", "4e", 0.4181, 0.2449, 0.5871]], "relaxed_in": "r²SCAN+rVV10", "starting_structure": "a measured one from the Crystallography Open Database"}, "ground_state": {"method": "r²SCAN+rVV10", "program": "dft", "energy_above_hull_meV_per_atom": 83, "magnetic_order": "none"}, "notes_on_the_results": {"notes": ["Where the asymmetry is near 1, Vzz's sign and axis say little."]}, "run_times": {"this_property": ["r²SCAN+rVV10 single point with electric field gradients (60 atoms, 72 k-points): 22 s on 16 vCPUs (AMD EPYC)."]}}